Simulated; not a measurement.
{"formula": "CaY2GeC", "space_group": "P4/mmm", "property": "relaxed structure and formation energy", "method": {"name": "r²SCAN", "program": "dft", "known_error": "On alloys and other crystals with few anions or none in our tests, it missed measured formation enthalpies by 0.05 eV per atom and volumes by 1.5% on average. Its competing phases and elements may have used any of our builds. Put on one zero, their energies agreed within 0.13 meV per atom in nine of ten, but about one magnetic run in fifty ended in another state."}, "notes": ["A learned potential took the relaxation's first steps, and DFT finished it. No distortion of lower symmetry was looked for, except any that an order of spins or orbitals brings, so the crystal may be unstable against one.", "The hull is built from a list of measured and predicted phases of these elements, in the same method. Most of those were relaxed by a learned potential and then loosely by DFT, which in a few left the potential's cell as it was.", "In our tests the cohesive energies of 22 transition metals missed by 0.4 eV per atom on average, and a compound carries its elements' errors in proportion.", "The states at the Fermi level are averaged over about 0.1 eV.", "Our list of phases has no other structure of this formula, so none was compared."], "values": {"formation_energy_eV_per_atom": -0.579, "energy_above_hull_meV_per_atom": 86, "cohesive_energy_eV_per_atom": 4.94, "band_gap_eV": 0.0, "states_at_fermi_level_per_eV_per_atom": 0.07, "unenhanced_sommerfeld_coefficient_mJ_per_K2_per_mol_of_atoms": 0.17, "density_g_per_cm3": 4.44, "volume_Å3_per_atom": 22.61, "magnetic_order": "none", "dimensions_of_bonding": 3, "is_polar": false, "nearest_neighbours_Å": {"Ca–C": 2.42, "Y–C": 2.42, "Y–Ge": 3.42}, "neighbours": {"Ca": "2 C at 2.42 Å (180° apart), 8 Y at 3.42 Å and 4 Ge at 3.42 Å", "Y": "2 C at 2.42 Å (180° apart), 4 Ca at 3.42 Å, 4 Ge at 3.42 Å and 4 Y at 3.42 Å", "Ge": "8 Y at 3.42 Å and 4 Ca at 3.42 Å [cuboctahedron]", "C": "2 Ca at 2.42 Å and 4 Y at 2.42 Å [CCa₂Y₄ octahedron]"}, "lowest_mixture_of_other_formulas": [{"formula": "Ca2Ge", "space_group": "Pnma", "share_of_atoms": 0.3, "formation_energy_eV_per_atom": -0.723, "structure_is_from": "the Materials Project"}, {"formula": "Y15Ge9C", "space_group": "P6_3mc", "share_of_atoms": 0.278, "formation_energy_eV_per_atom": -0.936, "structure_is_by_analogy": true}, {"formula": "Y2C", "space_group": "R-3m", "share_of_atoms": 0.22, "formation_energy_eV_per_atom": -0.418, "structure_is_from": "the Materials Project"}, {"formula": "Y3C4", "space_group": "P4/mnc", "share_of_atoms": 0.202, "formation_energy_eV_per_atom": -0.475, "structure_is_from": "the Materials Project"}], "energy_above_that_mixture_meV_per_atom": 86}, "structure": {"cell": {"a": 4.836, "c": 4.834}, "sites": [["Ca", "1a", 0, 0, 0], ["Y", "2e", 0, 0.5, 0.5], ["Ge", "1c", 0.5, 0.5, 0], ["C", "1b", 0, 0, 0.5]], "relaxed_in": "r²SCAN", "before_relaxation": {"source": "a calculated one from the Alexandria database", "space_group": "P4/mmm", "cell": {"a": 4.855, "c": 4.856}, "sites": [["Ca", "1a", 0, 0, 0], ["Y", "2e", 0, 0.5, 0.5], ["Ge", "1c", 0.5, 0.5, 0], ["C", "1b", 0, 0, 0.5]]}}, "notes_on_the_results": {"notes": ["The formation energy is relative to fcc Ca, hcp Y (ferromagnetic in r²SCAN, unlike the real metal; the moments lower that metal by about 40 meV per Y atom), diamond Ge and graphite.", "No lower state came from starting with parallel spins.", "It has no gap, as the valence and conduction bands overlap, by at least 0.54 eV."]}, "run_times": {"relaxation_and_ground_state": ["The learned potential PET-MAD, first guess at the structure, which DFT may not use (5 atoms): 9 s on 4 vCPUs (Intel Xeon).", "r²SCAN single point, 5 runs (5 atoms): from 5 s (250 k-points, light settings) to 9 s (700 k-points) on 4 vCPUs (AMD EPYC), summing to 34 s.", "r²SCAN relaxation (5 atoms, 320 k-points, 5 steps): 13 s on 4 vCPUs (AMD EPYC).", "r²SCAN single point with band energies, 3 runs (5 atoms, 392 k-points): from 6 s (bands at 13 k-points) to 13 s (bands at 193 k-points) on 4 vCPUs (AMD EPYC), summing to 26 s.", "r²SCAN single point with band energies (5 atoms, 392 k-points, bands at 596 k-points): 9 s on 16 vCPUs (AMD EPYC).", "Together these used 7.9 vCPU-minutes."]}}